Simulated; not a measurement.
{"formula": "Mg2ZnTe3", "space_group": "Cc", "property": "spin–orbit splittings at the band edges", "method": {"name": "r²SCAN with spin–orbit coupling", "program": "dft", "known_error": "In our tests on 11 semiconductors with no atom heavier than tellurium, r²SCAN's split-off energies were typically 5% under the measured ones (in Carrier and Wei, arXiv:cond-mat/0403409), while its gaps are usually too narrow, and its spin splittings have had only one test against measurement (Sakano et al., arXiv:1205.3005)."}, "notes": ["The bands, and so the gap, were made self-consistent with spin–orbit coupling, with no atom moved.", "The remaining notes are on the crystal's structure and ground state.", "The gap in r²SCAN+rVV10 is typically 20 to 30% too narrow, by our tests.", "With spin–orbit coupling a gap in r²SCAN+rVV10 is usually too narrow, so it needn't be nearer the real one than the gap without."], "values": {"r²SCAN_gap_without_the_coupling_eV": 2.65, "r²SCAN_gap_with_the_coupling_eV": 2.4, "valence_top_at": "Γ", "conduction_bottom_at": "Γ", "valence_spin_splitting_meV": 0, "valence_spin_splitting_coefficient_α_eV_Å": "under 0.05", "conduction_spin_splitting_meV": 0, "conduction_spin_splitting_coefficient_α_eV_Å": "under 0.05"}, "structure": {"cell": {"a": 7.737, "b": 13.444, "c": 7.714, "beta": 109.17}, "sites": [["Mg", "4a", 0, 0.0841, 0], ["Mg", "4a", 0.0006, 0.253, 0.5006], ["Zn", "4a", 0.0012, 0.4199, 0.0014], ["Te", "4a", 0.3633, 0.4159, 0.1189], ["Te", "4a", 0.3799, 0.2421, 0.6199], ["Te", "4a", 0.3824, 0.077, 0.1364]], "relaxed_in": "r²SCAN+rVV10", "starting_structure": "a calculated one from the Alexandria database"}, "ground_state": {"method": "r²SCAN+rVV10", "program": "dft", "energy_above_hull_meV_per_atom": 14, "magnetic_order": "none"}, "notes_on_the_results": {"notes": ["Without the coupling, the valence edge at Γ has three levels within 21 meV. With it, the second pair of levels there lies 14 meV lower than the first, and the third 627 meV lower. The closest fit to one threefold level has a split-off energy of 621 meV. That doesn't count as a value, since without the coupling another level lies 585 meV lower, and the coupling here may be strong enough to mingle the two.", "Without the coupling, the conduction edge isn't a threefold level that lies clear of the other bands, so it gets no split-off energy.", "Spins at the valence edge: the band's two branches lie within 1 meV of each other. Near Γ they have no splitting that is linear in k, or one with a coefficient under 0.05 eV Å.", "Spins at the conduction edge: the band's two branches lie within 1 meV of each other. Near Γ they have no splitting that is linear in k, or one with a coefficient under 0.05 eV Å."]}, "run_times": {"this_property": ["r²SCAN single point, 2 runs (12 atoms): 28 s (3×3×3 k-mesh) and 40 s (5×5×5 k-mesh) on 4 vCPUs.", "r²SCAN single point with band energies, 2 runs (12 atoms, 3×3×3 k-mesh): 19 s (bands at 5 k-points) and 2.6 min (bands at 80 k-points) on 4 vCPUs.", "r²SCAN+SOC single point with band energies (12 atoms, 3×3×3 k-mesh, with a search for the band edges over many further k-points): 58 s on 16 vCPUs (AMD EPYC).", "Together these used 32 vCPU-minutes."]}}